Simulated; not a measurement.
{"formula": "Li5OsO6", "space_group": "C2/m", "property": "refractive index and optical absorption", "method": {"name": "r²SCAN by independent particles, moved to HSE06's gap, without excitons, local fields, phonons or spin–orbit coupling", "program": "dft", "known_error": "We have no test on magnets, and in our tests on 54 other crystals with direct gaps over 1.2 eV, it missed the refractive index measured below the gap by 3% on average."}, "notes": ["Spin–orbit coupling, which is left out, may change the gap and this spectrum.", "The onsets share the error of HSE06's gap. In our one test on a magnet of a 4d or 5d metal HSE06's gap was about 2 eV wider than the measured one, and in 44 magnetic insulators of 3d metals it missed by 0.7 eV on average.", "The remaining notes are on the crystal's structure and ground state.", "The magnetic orders were compared without spin–orbit coupling, which is strong on Os, and can change which is lowest.", "r²SCAN can choose the wrong magnetic order, or give one to a crystal that really has none."], "caution": "Some of these results are doubtful; see the notes after them.", "structure": {"cell": {"a": 5.012, "b": 8.714, "c": 4.972, "beta": 109.59}, "sites": [["Li", "2a", 0, 0, 0], ["Li", "4g", 0, 0.3164, 0], ["Li", "4h", 0, 0.1706, 0.5], ["Os", "2d", 0, 0.5, 0.5], ["O", "4i", 0.2734, 0, 0.7253], ["O", "8j", 0.2329, 0.3452, 0.7372]], "relaxed_in": "r²SCAN", "starting_structure": "a calculated one from the Materials Project"}, "values": {"refractive_index_at_long_wavelengths": 2.81, "electronic_permittivity": 8.02, "refractive_index_at_589_nm": 1.35, "refractive_index_at_589_nm_by_polarisation": {"along b": 0.17, "along a": 1.5, "perpendicular to the ab plane": 2.38}, "birefringence_at_long_wavelengths": 0.741, "birefringence_at_589_nm": 2.214, "abbe_number": null, "onset_of_direct_absorption_at_1_per_μm_eV": 1.46, "onset_above_band_gap_eV": 0.09, "onset_of_direct_absorption_at_10_per_μm_eV": 1.48, "direct_absorption_at_589_nm_per_μm": 11, "efficiency_of_an_ideal_solar_cell_0.5_μm_thick_by_direct_absorption_percent": 26.7}, "ground_state": {"method": "r²SCAN", "program": "dft", "energy_above_hull_meV_per_atom": 0, "magnetic_order": "antiferromagnetic"}, "notes_on_the_results": {"notes": ["Every transition is moved up by 1.22 eV, which makes the least direct gap 1.46 eV, as in HSE06. The band gap in HSE06 is 1.38 eV, and without phonons nothing is absorbed between the two.", "The transition across r²SCAN's least direct gap is weak: its Kane energy 2|p|²/m is 0.08 eV, as a mean over polarisations. No transition at that point up to 3.0 eV higher has a mean Kane energy of 1 eV. But absorption is strong just above that gap, so the transition across the least direct gap doesn't describe the edge.", "The polarisations' onsets lie close together: their spread, from where one reaches 1 per μm to where all do, is 0.02 eV.", "Up to 8 eV, the mean ε₂, smoothed by 0.1 eV, has peaks of 20 at 1.6 eV, 1.0 at 2.4 eV and 9.8 at 4.3 eV.", "Light of 589 nm lies above the direct gap, so the index there is the real part of a complex one, which we haven't tested and which can change fast with the wavelength. The mean index rises by 0.9531 from 656 to 486 nm, for an Abbe number of 0.4, which doesn't count, since the crystal absorbs at or near those wavelengths.", "The mean indices, the absorption, its onsets and the efficiency are from n and k averaged over the three principal polarisations, whose permittivities are the eigenvalues of the complex tensor. The electronic permittivity is the mean of those eigenvalues in the static limit, and so needn't be the mean index squared. At 589 nm the three polarisations have indices of 0.17, 1.51 and 2.38, and coefficients 4πk/λ of 24, 4.5 and 3.7 per μm. Where the polarisations differ much, a real film or powder can be far from their mean, depending on its grains' size and orientation. For the first polarisation, ε₁ is negative, and a flat face would reflect 75% of the light, so the coefficient says how fast light dies away inside the crystal, and not how much of a beam is absorbed. Strong transitions at lower photon energies push at least one polarisation's ε₁ near or below zero there. Local fields and those transitions' lifetimes would move and weaken that resonance, so the values at this wavelength are only rough.", "Sunlight (AM1.5G) offers 33.8 mA/cm² above the band gap of 1.38 eV, of which a film 500 nm thick on a mirror, with no reflection at its front, absorbs 27.0 by direct transitions. With only the radiative loss of a perfect absorber with that gap, a film's efficiency would be 26.7%. That is as uncertain as the absorption near the edge.", "The shift exceeds the gap that it corrects, so the strength of the absorption near the edge is uncertain. Where that absorption is strong, the index is uncertain too, even at long wavelengths. In a magnet one shift for all transitions is crude, and those within an ion's own shell, which colour many such crystals, are missing. If p, d or f levels of Os form a band edge, spin–orbit coupling mixes them, which can brighten a weak or forbidden transition, though not one that parity forbids.", "HSE06 can hold up moments and open a false gap in a compound of a 4d or 5d metal that is really a metal, as many ruthenates and molybdates are.", "The remaining notes are on the crystal's structure and ground state.", "Without a U, the gap in r²SCAN of a compound with moments on an open d shell can be several times too narrow."]}, "run_times": {"this_property": ["HSE06 single point with band energies (24 atoms, 45 k-points, bands at 11 k-points, spin-polarised): 65 s on 16 vCPUs (AMD EPYC).", "r²SCAN single point with independent-particle optics (24 atoms, 500 k-points, 131 bands, k·p interpolation between the k-points, spin-polarised): 1.8 min on 16 vCPUs (AMD EPYC).", "r²SCAN single point with independent-particle optics (24 atoms, 500 k-points, 1 k-point for the optics, 37 empty bands, spin-polarised): 59 s on 16 vCPUs (AMD EPYC).", "Together these used 62 vCPU-minutes."]}}